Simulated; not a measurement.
{"material": "amorphous Ta₅₀Ti₅₀ oxide", "family": "optical oxide films and glasses", "design": {"base": "Ta", "second": "Ti", "second_percent": 50, "third": null, "third_percent": 0, "fourth": null, "fourth_percent": 0}, "nominal_atomic_percent": {"O": 69.23, "Ta": 15.38, "Ti": 15.38}, "method": "One cell of this glass, which learned potentials quenched from the melt and DFT then relaxed. One cell's values scatter about the glass's. Springs kept the hot anions from pairing. So fast a quench leaves more disorder than a real glass has, and the composition may really crystallise or unmix. VASP then calculated the cells in r²SCAN+rVV10 at one k-point, without spin. A cell counts as relaxed if no force is over 0.15 eV/Å. A learned potential proposes how the ions follow a strain or a field, and directions in which it slides are pinned. That can leave one cell's modulus a fifth too high. The moduli are Voigt's averages, an upper bound. Neighbours are counted within 1.32 times the cation's usual distance to its three nearest anions, and their means are over the cations. The mean bond length averages each kind of bond's median. The formation energy is from the elements' crystals and molecules, whose runs had their own cutoff and k-meshes, with no correction. The electrons' responses are plain r²SCAN's. The spectrum is of independent electrons on a finer mesh, with the empty bands raised by HSE06's shift. Tauc's line is fitted where α is 30,000 to 200,000 per cm, and no gap is given where it ends well below the cells' lowest transitions. The index is at 633 nm, from ε∞ in a finite field, with that spectrum's dispersion.", "check_against_measurements": {"summary": "Against measurements on dense films and bulk glasses of oxides and oxynitrides, this method's mean error, and its root-mean-square error in a change, were: density 1% low and 5% (45 cases); Young's modulus 18% low and 21% (29 cases); index 1% high and 3% (34 cases); dielectric constant κ 3% low and 37% (76 cases); Tauc gap 13% low and 23% (31 cases, and 1 with no value). Over amorphous materials of all sorts, they were 1% high and 2% for 50 bond lengths, and 1% high and 13% for 53 coordination numbers. No formation energy or thermal conductivity was compared.", "properties": {"density": {"bar": "met", "least_change_taken_as_resolved": "12%"}, "Young's modulus": {"bar": "missed, with an error in a change of 21% (23% among films), against a bar of 11% and 64% for predicting no change", "least_change_taken_as_resolved": "26%"}, "refractive index": {"bar": "missed, with an error in a change of 4.1% among films, against a bar of 3.5% and 19% for predicting no change", "least_change_taken_as_resolved": "7%"}, "dielectric constant κ": {"bar": "missed, with an error in a change of 37% (45% among films), against a bar of 15% and 90% for predicting no change", "least_change_taken_as_resolved": "57%"}, "Tauc gap": {"bar": "missed, with an error in a change of 23%, against a bar of 9% and 39% for predicting no change", "least_change_taken_as_resolved": "26%"}, "mean bond length": {"bar": "missed, with an error in a change of 2.7% among films, against a bar of 2% and 22% for predicting no change", "least_change_taken_as_resolved": "4%"}, "mean coordination number": {"bar": "missed, with an error in a change of 13% (15% among films), against a bar of 10% and 69% for predicting no change", "least_change_taken_as_resolved": "17%"}}}, "atoms_in_the_cell": {"O": 72, "Ta": 16, "Ti": 16}, "density_g_per_cm3": 6.361, "youngs_modulus_gpa": 103.957, "mean_coordination": 5.719, "mean_bond_length_angstrom": 1.963, "formation_energy_ev_per_atom": -3.146, "static_dielectric_constant": 24.782, "refractive_index": 2.301, "tauc_gap_ev": 4.285, "bulk_modulus_gpa": 85.778, "shear_modulus_gpa": 40.045, "electronic_dielectric_constant": 5.023, "hse06_gap_between_levels_at_gamma_ev": 4.442, "failures": [], "structure_from_the_learned_potential": {"cubic_cell_side_angstrom": 10.828, "positions_angstrom": {"O": [[10.186, 5.186, 0.902], [4.164, 0.458, 9.041], [10.05, 1.547, 4.738], [7.139, 2.932, 9.248], [6.394, 9.776, 6.482], [3.44, 2.696, 7.745], [3.271, 6.331, 8.481], [4.832, 2.316, 5.412], [1.56, 0.95, 7.167], [5.807, 0.036, 3.952], [8.392, 3.174, 0.811], [1.716, 5.625, 4.224], [7.369, 8.171, 0.101], [1.76, 7.006, 6.223], [0.821, 6.453, 10.042], [9.292, 4.394, 9.027], [4.537, 4.74, 3.741], [8.489, 0.748, 9.697], [9.555, 0.137, 1.108], [8.154, 9.438, 8.758], [10.27, 9.695, 3.748], [6.982, 7.614, 3.987], [8.541, 8.538, 5.684], [5.463, 8.554, 8.902], [3.721, 4.968, 6.251], [10.128, 6.856, 4.437], [9.932, 6.506, 6.956], [4.72, 2.649, 10.368], [2.091, 3.112, 5.362], [4.108, 0.095, 6.208], [3.272, 2.951, 2.556], [4.604, 8.083, 6.074], [2.357, 5.2, 1.142], [0.898, 4.87, 7.479], [8.036, 1.72, 3.225], [9.832, 10.304, 7.162], [4.401, 0.213, 1.697], [0.933, 3.749, 2.81], [0.169, 8.401, 8.158], [6.616, 5.689, 9.213], [10.655, 2.419, 0.021], [9.421, 2.001, 7.926], [5.804, 2.548, 1.905], [5.387, 8.528, 1.948], [0.141, 1.451, 2.477], [0.914, 7.418, 2.034], [2.619, 8.823, 3.986], [3.642, 6.744, 2.623], [1.551, 10.051, 1.907], [10.016, 8.752, 0.132], [9.059, 7.291, 2.101], [7.714, 1.377, 5.945], [6.927, 3.675, 4.328], [6.9, 10.683, 0.713], [2.654, 4.31, 9.692], [8.244, 4.035, 6.52], [6.65, 5.359, 1.993], [10.492, 3.956, 5.204], [7.979, 9.823, 2.911], [9.094, 3.91, 3.152], [2.783, 8.034, 0.262], [6.24, 5.875, 5.877], [1.949, 0.893, 4.423], [5.706, 3.663, 7.431], [2.28, 1.532, 0.509], [6.245, 0.764, 7.963], [1.204, 9.577, 5.858], [9.047, 7.002, 9.265], [0.738, 10.714, 9.728], [2.821, 9.284, 7.777], [4.693, 6.262, 0.231], [7.45, 7.402, 7.454]], "Ta": [[8.315, 0.522, 7.679], [4.053, 1.954, 1.198], [5.252, 4.305, 5.422], [0.319, 5.78, 5.532], [8.693, 3.015, 5.02], [2.852, 6.19, 10.333], [7.223, 3.622, 2.331], [2.752, 4.815, 2.901], [0.752, 0.526, 0.736], [8.843, 8.217, 3.704], [1.023, 10.107, 7.922], [6.507, 7.797, 5.835], [8.39, 9.8, 10.726], [2.711, 4.576, 7.836], [9.05, 2.66, 9.808], [4.782, 9.969, 7.89]], "Ti": [[10.407, 7.12, 0.833], [10.278, 3.649, 1.645], [7.246, 4.38, 8.108], [2.469, 8.263, 1.994], [5.333, 6.712, 1.829], [5.856, 0.689, 5.53], [2.749, 8.377, 5.916], [1.255, 10.073, 4.091], [6.003, 10.182, 2.2], [6.96, 7.445, 9.299], [9.275, 0.48, 2.996], [2.911, 1.674, 6.146], [10.372, 5.945, 8.742], [0.791, 2.454, 4.199], [9.26, 8.303, 7.465], [5.099, 2.165, 8.711]]}}, "structure_relaxed_by_dft": {"cubic_cell_side_angstrom": 10.79, "positions_angstrom": {"O": [[10.219, 5.158, 0.883], [4.201, 0.487, 9.138], [10.031, 1.51, 4.732], [7.132, 2.93, 9.187], [6.326, 9.708, 6.521], [3.448, 2.667, 7.741], [3.286, 6.292, 8.418], [4.831, 2.273, 5.409], [1.549, 0.934, 7.178], [5.828, 10.733, 3.979], [8.383, 3.176, 0.784], [1.717, 5.615, 4.217], [7.318, 8.137, 0.161], [1.711, 6.996, 6.217], [0.838, 6.488, 10.017], [9.273, 4.406, 8.989], [4.525, 4.715, 3.754], [8.471, 0.756, 9.672], [9.508, 0.207, 1.09], [8.106, 9.4, 8.771], [10.226, 9.645, 3.719], [6.927, 7.59, 3.932], [8.483, 8.508, 5.645], [5.411, 8.514, 8.914], [3.73, 4.966, 6.22], [10.082, 6.839, 4.415], [9.832, 6.469, 6.921], [4.701, 2.772, 10.34], [2.077, 3.108, 5.414], [4.079, 0.067, 6.236], [3.27, 2.936, 2.55], [4.566, 7.984, 5.958], [2.401, 5.17, 1.109], [0.861, 4.862, 7.435], [8.006, 1.699, 3.228], [9.786, 10.24, 7.15], [4.322, 0.22, 1.739], [0.956, 3.729, 2.808], [0.142, 8.305, 8.126], [6.602, 5.661, 9.216], [10.648, 2.407, 0.015], [9.406, 1.989, 7.885], [5.812, 2.485, 1.882], [5.268, 8.551, 1.917], [0.153, 1.436, 2.482], [0.965, 7.413, 2.026], [2.619, 8.807, 3.974], [3.658, 6.718, 2.601], [1.555, 10.032, 1.897], [9.965, 8.751, 0.202], [9.032, 7.193, 2.093], [7.683, 1.347, 5.918], [6.906, 3.663, 4.29], [6.797, 10.689, 0.656], [2.598, 4.304, 9.632], [8.203, 3.995, 6.481], [6.612, 5.33, 1.946], [10.452, 3.927, 5.172], [7.968, 9.758, 2.765], [9.075, 3.889, 3.129], [2.787, 8.053, 0.22], [6.276, 5.825, 5.863], [1.971, 0.899, 4.429], [5.683, 3.673, 7.428], [2.283, 1.527, 0.464], [6.229, 0.768, 7.942], [1.192, 9.555, 5.83], [9.0, 6.982, 9.268], [0.713, 10.642, 9.68], [2.807, 9.236, 7.769], [4.704, 6.3, 0.188], [7.392, 7.387, 7.456]], "Ta": [[8.275, 0.511, 7.672], [4.036, 1.969, 1.179], [5.263, 4.25, 5.422], [0.308, 5.761, 5.518], [8.67, 2.973, 4.975], [2.856, 6.188, 10.27], [7.205, 3.606, 2.3], [2.763, 4.827, 2.89], [0.747, 0.536, 0.705], [8.797, 8.171, 3.66], [0.984, 10.031, 7.875], [6.465, 7.745, 5.799], [8.33, 9.789, 10.732], [2.684, 4.537, 7.772], [9.045, 2.668, 9.756], [4.742, 9.962, 7.949]], "Ti": [[10.406, 7.107, 0.845], [10.277, 3.626, 1.629], [7.248, 4.41, 8.061], [2.521, 8.286, 1.95], [5.337, 6.727, 1.799], [5.842, 0.643, 5.545], [2.742, 8.344, 5.886], [1.258, 10.053, 4.055], [5.937, 10.184, 2.175], [6.912, 7.42, 9.319], [9.253, 0.462, 2.97], [2.895, 1.642, 6.165], [10.352, 5.98, 8.706], [0.801, 2.455, 4.205], [9.177, 8.266, 7.434], [5.127, 2.213, 8.719]]}}, "run_times": ["melt and quench on the learned potential PET-MAD-S 1.6 (with VASP's single points, to correct its pressure), 6 runs (104 atoms): 6,145 to 13,523 s each on 4 vCPUs (AMD EPYC, Intel Xeon).", "r²SCAN+rVV10 relaxation in VASP, 6 runs (104 atoms): 389 to 1,307 s each on 16 vCPUs (AMD EPYC, Intel Xeon).", "r²SCAN response to a field in VASP, 4 runs (104 atoms): 1,064 to 2,520 s each on 16 vCPUs (AMD EPYC).", "r²SCAN+rVV10 force constants in VASP, 4 runs (104 atoms): 626 to 996 s each on 16 vCPUs (AMD EPYC).", "r²SCAN+rVV10 elastic constants in VASP, 5 runs (104 atoms): 950 to 1,545 s each on 16 vCPUs (AMD EPYC).", "HSE06 levels in VASP, 4 runs (104 atoms): 251 to 397 s each on 16 vCPUs (AMD EPYC).", "r²SCAN optical spectrum in VASP, 4 runs (104 atoms): 522 to 839 s each on 16 vCPUs (AMD EPYC, Intel Xeon).", "r²SCAN+rVV10 elastic constants in VASP, with no result: 1,090 s on 16 vCPUs (AMD EPYC)."]}